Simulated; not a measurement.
{"formula": "AgSnO(AsO4)", "space_group": "C2/c", "property": "point defect", "of": {"defect": "Mo on As's site"}, "method": {"name": "HSE06 supercell at one k-point, with the atoms held where r²SCAN left them after a search in PBEsol, and corrected for its size", "program": "VASP 6.6.1, with our DFT code for the band gap and the permittivities, and pydefect 0.10.1 for the correction"}, "notes": ["Charges from +1 to −1 were calculated, in a supercell of 80 atoms whose images lie 10.4 Å apart. There, at one mean-value k-point, away from Γ, VASP relaxed ten defect structures with PBEsol, and then, with r²SCAN, the best at each charge that the defect held. A relaxation stops, often at its first step in the second functional, once it is predicted to gain under 4 meV more in the first or 8 meV in the second, and that gain is counted. One that runs out of steps may have up to 50 meV left. The size correction (after Kumagai and Oba) uses a static permittivity of 9.2 to 11.6 by axis.", "Only the nearest neighbours are listed, so longer bonds may be left out.", "The remaining notes are on the crystal's structure and ground state.", "r²SCAN puts Cu's and Ag's filled d levels too high, so such a compound's gap is typically 0.8 to 1.5 eV too narrow, and can close."], "caution": "Some of these results are doubtful; see the notes after them.", "structure": {"cell": {"a": 6.998, "b": 9.05, "c": 7.32, "beta": 114.95}, "sites": [["Ag", "4e", 0, 0.3321, 0.25], ["Sn", "4a", 0, 0, 0], ["As", "4e", 0, 0.6819, 0.25], ["O", "4e", 0, 0.0788, 0.25], ["O", "8f", 0.1032, 0.2114, 0.6235], ["O", "8f", 0.1838, 0.4315, 0.9159]], "relaxed_in": "r²SCAN", "starting_structure": "a calculated one from the Alexandria database"}, "values": {"host_band_gap_eV": 2.3, "stable_charges": [1, 0], "further_charges_may_be_stable": true, "transition_levels": [{"charges": "+1/0", "above_valence_band_eV": 2.19, "below_conduction_band_eV": 0.11}]}, "ground_state": {"method": "r²SCAN", "program": "our DFT code", "energy_above_hull_meV_per_atom": 2, "magnetic_order": "none"}, "notes_on_the_results": {"notes": ["VASP then ran HSE06 on two of the defect's structures and on the perfect cell, with the atoms held. Those are the states that were stable in r²SCAN or might become so, with any other spin that lay lowest in PBEsol but that neither of the two could hold, and the hybrid hasn't tested any other charge. The valence-band top is the perfect cell's highest level, moved by r²SCAN's step from its k-point to the true top, and the gap of 2.3 eV is HSE06's by our DFT code. These values leave out spin–orbit coupling, which narrows the ground state's gap by 0.05 eV.", "As the Fermi level rises through the gap, the defect's charge goes from +1 to 0. (+1/0) lies 2.19 eV above the valence-band top and 0.11 eV below the conduction-band bottom. No negative state was found to be stable in the gap (but no starting structure put a second electron into the first one's distortion).", "Counting from the valence-band top, the study from r²SCAN's energies, in the same gap, has (+1/0) at 2.00 eV. That study's energy at a charge of 0 isn't plain r²SCAN's, whose self-interaction tends to spread a carrier. The trapped electron's energy is taken from its orbital, as calculated in the same structure without that carrier.", "At a charge of +1, it has 4 O at 1.78 Å, where As had 4 O at 1.69 Å. At a charge of 0, with one unpaired electron and 82% of the atoms' spin on one Mo, it has 4 O at 1.82 Å, where As had 4 O at 1.69 Å.", "At a charge of +1, HSE06 leaves a force of 1.2 eV/Å, net of any in the perfect cell, on an atom, so that state might gain up to some tenths of an eV by relaxing.", "Where Mo has a partly filled d or f shell, its levels are less sure, since its structures and spins come from semilocal functionals, and a hybrid too can misplace such a shell. At a charge of −1 the extra electrons spread widely from each of the search's usual starting structures that settled in PBEsol, whose conduction band lies too low. So three distorted starting structures were relaxed again at a k-point where that band lies 1.02 eV higher. None gave a settled structure with those electrons localised in the gap. A DX centre isn't ruled out."], "on_the_method": {"known_error": "Twenty donors' levels were 0.13 eV from measured ones on average, but the eight deeper than 0.1 eV were 0.3 off and the worst 1.2."}}, "run_times": {"this_property": ["Our DFT code, r²SCAN single point (16 atoms, 45 k-points): 6 s on 4 vCPUs (AMD EPYC).", "Our DFT code, HSE06 single point with band energies (16 atoms, 84 k-points, bands at 2 k-points): 1.9 min on 16 vCPUs (AMD EPYC).", "Our DFT code, r²SCAN single point with band energies (16 atoms, 100 k-points, bands at 4 k-points): 13 s on 4 vCPUs (AMD EPYC).", "Our DFT code, r²SCAN DFPT Γ-point phonons, permittivity and Born charges with their ground state (16 atoms, 120 k-points, further k-points of its own for the field's response): 1.8 min on 16 vCPUs (AMD EPYC).", "pydefect, finite-size charge corrections, 18 runs: 1 to 3 s each on 4 vCPUs (AMD EPYC), summing to 41 s.", "Its runs, timed or not, include those on the perfect crystal, and the semilocal search for the defect's structures."]}}